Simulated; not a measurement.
{"molecule": "IrCp(PMe3)", "what": "The cross section and rate for the ionisation of (cyclopentadienyl)(trimethylphosphine)iridium by electrons, with its polarisability, in the gas", "formula": "C8H14IrP", "ligands": {"Cp": "cyclopentadienyl", "PMe3": "trimethylphosphine"}, "about": "Each species is calculated as one molecule in vacuum, in its lowest form found. Molecules are chosen to fill series, and some have never been made.", "series": ["The ions of MCp(PMe3), in the gas", "The ions of IrCpL (L neutral), in the gas"], "method": {"structure": "The lowest form found of the neutral, a triplet, from starts that the learned potential OrbMol-v2 proposed. It was relaxed in ωB97X-D3(BJ), in PySCF.", "cross_section": "The binary-encounter-Bethe (BEB) model of Kim and Rudd (Phys. Rev. A 50, 3954), a formula with no fitted constant, on the binding and kinetic energies of Hartree–Fock orbitals from PySCF 2.15.1. Those are in def2-TZVP. The level with the largest share (92%) of the orbital that ωB97X-D3(BJ)'s ion lacks is moved to ωB97M-V's vertical ionisation energy, as is any that lies above that, and the others keep Hartree–Fock's energies, which are often too deep. The rates depend strongly on those levels, so they're rougher than the peak. It's the total over all the ions that a collision gives, but leaves out excitation followed by autoionisation. Orbitals of like energies are listed together. Atoms beyond Ne have that basis uncontracted, and SBKJC core potentials, after Huo and Kim (Chem. Phys. Lett. 319, 576). Ionisation from those cores is left out.", "on_G₀W₀'s_levels": "The same sum, on ωB97X-D3(BJ)'s orbitals in that basis, with their binding energies from PySCF's G₀W₀ (density-fitted, by analytic continuation), and with no level moved. Each estimates a band of the photoelectron spectrum, without spin–orbit coupling, though beyond about 20 eV a real band often breaks up into satellites. Levels that DFT puts deeper than 40 eV only keep DFT's energies, and are marked so. A level's make-up is Löwdin's, in the free atoms' orbitals. Each spin has levels of its own, which only roughly stand for the ion's multiplets.", "dipole_and_polarisability": "ωB97M-V without its VV10 term, in PySCF, with all electrons in x2c-TZVPPall and diffuse functions. The polarisability is the electronic part alone, from the dipole in small static fields."}, "checks_against_measurements": ["On 1 measured peak cross section of a transition metal's compound, BEB on Hartree–Fock's levels is off by 0.30 Å² (2.0%), but that is too few to judge. BEB on G₀W₀'s levels is off by 9.7%.", "The rates, and the cross sections away from the peak, aren't checked.", "On 23 measured first photoelectron bands of transition metals' compounds (mostly closed shells), G₀W₀ is off by a mean of 0.25 eV (2.6%) and at most 0.7 eV, which passes the limit of 5% that was set beforehand. Their deeper levels aren't checked.", "On 16 measured polarisabilities (of hydrides, halides, three metallocenes and OsO4), ωB97M-V is off by a mean of 0.31 Å³ (3.6%), which passes the limit of 6% that was set beforehand, as do its trends. It had no case like this one, so this counts as unchecked."], "vertical_ionisation_energy_eV": {"ωB97M-V": 5.97, "PBE0-D3(BJ)": 5.96, "r²SCAN-D4": 6.05, "B2GP-PLYP-D3(BJ)": 5.97}, "Hartree–Fock_orbitals_[binding_eV,kinetic_eV,electrons]": [[6.7, 30.2, 1, "moved to the ionisation energy"], [6.9, 36.8, 1], [8.2, 44.6, 1], [8.3, 47.8, 1], [9.1, 40.2, 1], [9.3, 48.7, 1], [9.5, 39.9, 1], [9.8, 39.4, 1], [10.1, 53.7, 2], [10.6, 44.8, 1], [11.6, 30.8, 1], [11.7, 46.7, 1], [12.5, 38.2, 1], [13.0, 29.6, 4], [14.1, 36.4, 4], [14.7, 27.2, 4], [15.1, 32.6, 4], [15.3, 26.6, 3], [15.4, 29.3, 1], [16.1, 24.1, 4], [16.7, 22.6, 2], [19.2, 26.3, 2], [19.9, 35.0, 4], [20.1, 23.7, 2], [25.7, 33.6, 4], [26.0, 41.0, 4], [28.3, 24.8, 2], [31.7, 38.0, 2], [63.6, 60.3, 3], [66.3, 59.8, 3], [112.4, 45.6, 2], [305.6, 435.9, 16]], "BEB_cross_section_Å²": {"8 eV": 0.645, "10 eV": 1.79, "12 eV": 3.49, "15 eV": 6.4, "20 eV": 12.7, "30 eV": 21.7, "50 eV": 28.9, "70 eV": 30.2, "100 eV": 29.1, "200 eV": 22.9, "500 eV": 13.3, "1000 eV": 8.05}, "its_peak": {"eV": 71, "Å²": 30.2}, "BEB_rate_coefficient_for_Maxwellian_electrons_m³_per_s": {"kT = 2 eV": {"value": 2.3e-15, "with_the_methods'_highest_and_lowest_ionisation_energies": [2.2e-15, 2.3e-15]}, "kT = 3 eV": {"value": 1.1e-14, "with_the_methods'_highest_and_lowest_ionisation_energies": [1.1e-14, 1.1e-14]}, "kT = 5 eV": {"value": 5.4e-14, "with_the_methods'_highest_and_lowest_ionisation_energies": [5.3e-14, 5.4e-14]}, "kT = 10 eV": {"value": 2.3e-13, "with_the_methods'_highest_and_lowest_ionisation_energies": [2.3e-13, 2.3e-13]}}, "on_G₀W₀'s_levels": {"G₀W₀_levels_[binding_eV,kinetic_eV,electrons,make-up]": [[6.1, 34.8, 1, "38% C 2p, 28% Ir 5d"], [6.2, 42.3, 1, "53% C 2p, 37% Ir 5d"], [6.8, 49.5, 1, "78% Ir 5d"], [7.0, 50.6, 1, "82% Ir 5d"], [7.5, 50.1, 2, "78% Ir 5d"], [7.8, 53.6, 1, "90% Ir 5d"], [8.1, 51.9, 1, "82% Ir 5d"], [8.9, 33.5, 1, "66% C 2p"], [9.3, 36.3, 2, "60% C 2p, 25% Ir 5d"], [10.1, 42.5, 1, "54% C 2p, 40% Ir 5d"], [10.6, 33.7, 1, "33% C 2p, 28% P 3p"], [11.1, 38.0, 1, "35% C 2p, 33% Ir 5d"], [11.9, 29.9, 4, "58% C 2p"], [12.9, 37.0, 4, "77% C 2p"], [13.5, 27.8, 2, "76% C 2p"], [13.5, 33.4, 2, "70% C 2p, 24% H 1s"], [13.7, 33.8, 2, "64% C 2p, 26% H 1s"], [13.8, 28.3, 2, "59% C 2p, 39% H 1s"], [14.2, 27.1, 4, "60% C 2p, 34% H 1s"], [14.9, 24.3, 4, "58% C 2p, 29% H 1s"], [15.4, 22.7, 2, "55% C 2p, 26% H 1s"], [17.3, 26.6, 2, "54% C 2p, 29% H 1s"], [17.7, 36.4, 4, "48% C 2p, 25% C 2s"], [18.0, 23.5, 2, "35% C 2p, 26% P 3s"], [22.3, 41.8, 4, "55% C 2s, 29% C 2p"], [22.5, 34.5, 4, "52% C 2s, 36% H 1s"], [24.4, 24.3, 2, "41% C 2s, 24% P 3s"], [26.7, 38.5, 2, "62% C 2s, 25% C 2p"], [57.8, 60.6, 5, "99% Ir 5p", "DFT's"], [59.2, 60.2, 1, "98% Ir 5p", "DFT's"], [101.2, 46.7, 2, "97% Ir 5s", "DFT's"], [279.6, 435.5, 16, "99% C 1s", "DFT's"]], "BEB_cross_section_Å²": {"8 eV": 1.07, "10 eV": 3.13, "12 eV": 5.45, "15 eV": 9.68, "20 eV": 17.4, "30 eV": 27.7, "50 eV": 35.2, "70 eV": 36.1, "100 eV": 34.4, "200 eV": 26.6, "500 eV": 15.3, "1000 eV": 9.21}, "its_peak": {"eV": 66, "Å²": 36.1}, "BEB_rate_coefficient_for_Maxwellian_electrons_m³_per_s": {"kT = 2 eV": 3.6e-15, "kT = 3 eV": 1.7e-14, "kT = 5 eV": 7.6e-14, "kT = 10 eV": 3.1e-13}, "agreement": "Its first level, at 6.13 eV, is 1% above ωB97M-V's vertical ionisation energy without its spin–orbit shift. Its peak is 20% above that on Hartree–Fock's levels, and its rate at kT = 3 eV is 51% above theirs."}, "in_ωB97M-V": {"dipole_moment_D": 2.66, "mean_polarisability_Å³": 23.8}, "atoms_in_ωB97X-D3(BJ)_Å": "Ir 0.000 0.000 0.000; C 1.146 -0.458 1.886; C 0.366 0.713 2.133; C 0.807 1.737 1.234; C 1.860 1.198 0.433; C 2.071 -0.163 0.831; H 1.066 -1.403 2.422; H -0.410 0.814 2.891; H 0.426 2.756 1.186; H 2.418 1.737 -0.332; H 2.834 -0.835 0.440; C -2.399 0.983 -2.307; P -2.107 0.370 -0.612; C -2.961 1.627 0.394; C -3.270 -1.034 -0.527; H -3.469 1.163 -2.494; H -1.838 1.917 -2.452; H -2.021 0.243 -3.027; H -3.999 1.781 0.061; H -2.958 1.305 1.446; H -2.410 2.576 0.324; H -3.282 -1.427 0.500; H -4.289 -0.735 -0.819; H -2.919 -1.834 -1.194", "run_times": ["ωB97X-D3(BJ) relaxations of a neutral species, with its vibrations, and its single points in four functionals and with spin–orbit coupling, and its ions at that structure, its Hartree–Fock orbitals and its dipole in small fields, in PySCF (24 atoms): 2,687 s on 16 vCPUs (AMD EPYC).", "ωB97X-D3(BJ) single points of a neutral and its cation, with the neutral's Hartree–Fock orbitals and G0W0 levels, in PySCF (24 atoms): 797 s on 16 vCPUs (AMD EPYC)."]}